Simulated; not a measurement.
{"formula": "NbW8", "space_group": "I4/mmm", "property": "Bader charges", "method": {"name": "r²SCAN, with Bader's analysis of the density", "program": "our DFT code", "known_error": "In our tests on over 100 crystals, our DFT code's and VASP's mean charges of an element differed by 0.01 e in the median, and by about 0.3 e at most, in perchlorates, where our DFT code's match a calculation with all the electrons."}, "notes": ["Sites are numbered by element in the order of the structure's list, and are given only where an element's atoms differ by 0.05 e or more.", "A Bader charge is not an oxidation state: in a salt it's usually smaller, and in an alloy it also counts how the atoms share the space.", "Our own script averages the atoms' charges, and gives any maximum of the density on a bond between two like atoms of a non-metal or metalloid to those atoms.", "Electrons between the atoms, as in an electride, count as an atom's unless the density has a maximum there.", "The values leave out spin–orbit coupling."], "structure": {"cell": {"a": 9.547, "c": 3.181}, "sites": [["Nb", "2a", 0, 0, 0], ["W", "8h", 0.3314, 0.3314, 0], ["W", "8i", 0.3342, 0, 0]], "relaxed_in": "r²SCAN", "starting_structure": "a calculated one from the Open Quantum Materials Database"}, "values": {"mean_charges_e": {"Nb": 0.81, "W": -0.1}, "charges_of_unlike_sites_e": {"W1": -0.15, "W2": -0.05}, "mean_basin_volumes_Å3": {"Nb": 13.5, "W": 16.4}}, "ground_state": {"method": "r²SCAN", "program": "our DFT code", "energy_above_hull_meV_per_atom": 4, "magnetic_order": "none"}, "run_times": {"this_property": ["Our DFT code, r²SCAN single point with Bader charges (9 atoms, 648 k-points): 36 s on 4 vCPUs (AMD EPYC)."]}}